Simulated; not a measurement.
{"formula": "CoRh2TiO6", "space_group": "R3", "property": "dielectric response", "method": {"name": "r²SCAN+U (U = 2.3 eV on Co and 1.4 eV on Ti) finite displacements for the vibrations and the Born charges, by forces and Berry phases, and HSE06 perturbation theory for the electronic permittivity, at 0 K, in its magnetic order", "program": "dft", "known_error": "In our tests of this method on magnetic insulators in which HSE06 gave a value, most of them with a U, the electronic permittivity was typically 5% from the measured one (12 crystals, whose mean errors reached 10%), and the static one typically 7% (15, many measured at room temperature, whose mean errors reached 21%)."}, "notes": ["Perturbation theory here doesn't take r²SCAN with spin, so the electronic permittivity is HSE06's, on the same structure.", "The indices and the reflectance, at normal incidence, hold well below the gap and above the vibrations, and the polarisability is by Clausius and Mossotti's relation. A single permittivity is a mean over directions, and the single index and the reflectance follow from the mean electronic permittivity. The principal indices are listed lowest first, and the birefringence is their spread.", "Tensors have x along a and y in the plane of a and b, and a Born tensor is that of the atom at its site's listed position, with a row for each direction of the field. An element's sites are numbered in the structure's order.", "The listed frequencies are harmonic, at Γ and transverse, with each degenerate set given once. Stability away from Γ wasn't calculated.", "The static permittivity is for a cell that keeps its shape, so it leaves out any part from a piezoelectric strain.", "The remaining notes are on the crystal's structure and ground state.", "In our tests on oxides, the gap in r²SCAN with a U missed measured ones by 0.5 eV on average, and was about as often too wide as too narrow.", "r²SCAN+U can choose the wrong magnetic order, or give one to a crystal that really has none."], "caution": "Some of these results are doubtful; see the notes after them.", "structure": {"cell": {"a": 5.098, "c": 13.91}, "sites": [["Co", "3a", 0, 0, 0], ["Rh", "3a", 0, 0, 0.2023], ["Rh", "3a", 0, 0, 0.7016], ["Ti", "3a", 0, 0, 0.5033], ["O", "9b", 0.0015, 0.7025, 0.605], ["O", "9b", 0.007, 0.3223, 0.1105]], "relaxed_in": "r²SCAN+U (U = 2.3 eV on Co and 1.4 eV on Ti)", "starting_structure": "a calculated one from the Alexandria database"}, "values": {"static_permittivity": 15.5, "electronic_permittivity": 7.02, "ionic_permittivity": 8.48, "refractive_index": 2.65, "principal_refractive_indices": [2.649, 2.651, 2.651], "birefringence": 0.002, "reflectance_below_the_gap": 0.204, "electronic_polarisability_Å3_per_formula_unit": 16.6, "static_permittivity_tensor": [[15.0, 0, 0], [0, 15.0, 0], [0, 0, 16.6]], "electronic_permittivity_tensor": [[7.03, 0, 0], [0, 7.03, 0], [0, 0, 7.02]], "born_charges_e": [{"site": "Co", "mean": 2.5, "tensor": [[2.42, 0.33, 0], [-0.33, 2.42, 0], [0, 0, 2.66]]}, {"site": "Rh1", "mean": 1.61, "tensor": [[1.71, -0.18, 0], [0.18, 1.71, 0], [0, 0, 1.4]]}, {"site": "Rh2", "mean": 1.84, "tensor": [[1.45, 0.58, 0], [-0.58, 1.45, 0], [0, 0, 2.62]]}, {"site": "Ti", "mean": 5.71, "tensor": [[6.0, -0.15, 0], [0.15, 6.0, 0], [0, 0, 5.15]]}, {"site": "O1", "mean": -1.78, "tensor": [[-1.13, 0.3, -0.29], [0.39, -2.27, -0.55], [-0.35, -0.52, -1.94]]}, {"site": "O2", "mean": -2.11, "tensor": [[-1.74, -0.08, -1.26], [0.21, -2.59, -0.2], [-1.19, -0.45, -2.01]]}], "infrared_active_frequencies_cm-1": [162, 206, 215, 232, 273, 308, 317, 349, 413, 446, 485, 502, 525, 541, 581, 587, 615, 656], "permittivity_that_each_adds": [0.9, 0.83, 2.01, 0.43, 0.11, 0.03, 0.54, 0.31, 0.14, 0.13, 0.77, 0.0, 0.91, 0.39, 0.03, 0.24, 0.66, 0.05], "other_optical_frequencies_cm-1": [], "highest_polar_longitudinal_frequency_cm-1": 697}, "ground_state": {"method": "r²SCAN+U", "program": "dft", "energy_above_hull_meV_per_atom": 33, "magnetic_order": "ferromagnetic", "kind_of_order_is_decided_in_this_method": false}, "notes_on_the_results": {"notes": ["Of the 8.48 that the ions add to the mean permittivity, 2.01 comes from the vibration at 215 cm⁻¹ (kinetic energy 51% Co, 22% Rh and 19% Ti), 0.91 from that at 525 cm⁻¹ (88% O) and 0.90 from that at 162 cm⁻¹ (75% Co and 19% Rh). The polar vibrations' mean frequency, weighted by what each adds and taken over inverse squares, is 258 cm⁻¹.", "The lowest optical vibration's kinetic energy is 75% Co and 19% Rh, and the highest one's 99% O.", "Where the gap without exact exchange is narrow or closed, as it is here, HSE06's electronic permittivity can be far off.", "For comparison, the crystal was relaxed again and calculated wholly in PBEsol, with a U of 3.32 eV on Co. Its volume there is 1.8% smaller. Its gap on the k-mesh is then 1.11 eV. That gives a mean electronic permittivity of 12.66 and a static one of 23.6, with the lowest vibration at 158 cm⁻¹. That relaxation, and any run in PBEsol with phonons or Berry phases, count in this record's times, but not in its values.", "The remaining notes are on the crystal's structure and ground state.", "The magnetic order is undecided, since the lowest states are too close to rank with confidence.", "The gap depends on the order: in r²SCAN+U and on the same k-points, another state, with opposed spins and no net moment, has a gap that is 0.09 eV wider."]}, "run_times": {"this_property": ["r²SCAN+U finite-difference Γ-point phonons with their ground state (10 atoms, 162 k-points, spin-polarised): 2.1 min on 16 vCPUs (AMD EPYC).", "r²SCAN+U single point with Berry-phase polarisation (10 atoms, 6×6×6 k-mesh, spin-polarised): 13 s on 4 vCPUs (AMD EPYC).", "r²SCAN+U single point with Berry-phase polarisation, 20 runs (10 atoms, 6×6×6 k-mesh, spin-polarised): 9 to 21 s each on 16 vCPUs (AMD EPYC), summing to 4.0 min.", "HSE06 single point (10 atoms, 50 k-points, spin-polarised): 32 s on 16 vCPUs (AMD EPYC).", "HSE06 DFPT permittivity and Born charges with their ground state (10 atoms, 50 k-points, further k-points of its own for the field's response, spin-polarised): 99 s on 16 vCPUs (AMD EPYC).", "PBEsol+U single point, 5 runs (10 atoms, spin-polarised): from 4 s (4×4×4 k-mesh, light settings) to 13 s (432 k-points) on 4 vCPUs (AMD EPYC), summing to 32 s.", "PBEsol+U search for the lowest filling of the orbitals, 2 runs (10 atoms, 3×3×3 k-mesh, spin-polarised, light settings): 3 to 11 s each on 4 vCPUs (AMD EPYC).", "PBEsol+U relaxation (10 atoms, 98 k-points, spin-polarised, 6 steps): 10 s on 4 vCPUs (AMD EPYC).", "PBEsol+U single point with band energies (10 atoms, 432 k-points, bands at 92 k-points, spin-polarised): 7 s on 16 vCPUs (AMD EPYC).", "PBEsol+U single point with band energies, 2 runs (10 atoms, 432 k-points, spin-polarised): 13 s (bands at 15 k-points) and 16 s (bands at 30 k-points) on 4 vCPUs (AMD EPYC).", "PBEsol+U DFPT Γ-point phonons, permittivity and Born charges with their ground state (10 atoms, 6×6×6 k-mesh, further k-points of its own for the field's response, spin-polarised): 42 s on 16 vCPUs (AMD EPYC).", "Together these used 2.5 vCPU-hours."]}}